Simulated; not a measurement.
{"formula": "Zn2Sn2Sb3As", "space_group": "C2", "property": "Mössbauer parameters", "of": {"nucleus": "121Sb"}, "method": {"name": "r²SCAN+rVV10", "program": "dft", "known_error": "In our tests its isomer shifts missed 16 measured ones by 0.5 mm/s on average, and its quadrupole couplings missed 83 measured ones of various elements, three of them Sb's, by 10% in the median."}, "notes": ["The parameters are for atoms at rest. The coupling is eQVzz, for a tabulated quadrupole moment Q of −543 mb (Stone, IAEA, INDC(NDS)-0833, 2021). A site's number counts its element's sites in the structure's order.", "The isomer shift is against InSb, from the density at the nucleus by a straight line that is fitted to measured shifts. In our tests that line put InSb itself at +0.47 mm/s, and not at zero. How well it ranks similar crystals hasn't been tested.", "Spin–orbit coupling is left out, which can move the gradients at and beside Sn and Sb. In our tests it moved some heavy elements' by next to nothing, and Bi's in Bi₂Se₃ by over half.", "The remaining notes are on the crystal's structure and ground state.", "With spin–orbit coupling a gap in r²SCAN+rVV10 is usually too narrow, so it needn't be nearer the real one than the gap without."], "caution": "The crystal's structure or ground state is in some doubt; see the notes after the results.", "values": {"sites": {"Sb1": {"isomer_shift_mm_per_s": 0.06, "quadrupole_coupling_mm_per_s": 11.36, "Vzz_1e21_V_per_m2": -25.9, "asymmetry": 0.56, "Vzz_axis": "at 34° to its shortest bond (to Zn)"}, "Sb2": {"isomer_shift_mm_per_s": 0.04, "quadrupole_coupling_mm_per_s": 11.61, "Vzz_1e21_V_per_m2": -26.5, "asymmetry": 0.61, "Vzz_axis": "at 33° to its shortest bond (to Zn)"}}, "mean_isomer_shift_mm_per_s": 0.04}, "structure": {"cell": {"a": 13.812, "b": 6.175, "c": 6.168, "beta": 116.41}, "sites": [["Zn", "4c", 0.1188, 0, 0.8542], ["Sn", "4c", 0.1221, 0.5257, 0.3825], ["Sb", "2a", 0, 0.2393, 0], ["Sb", "4c", 0.2496, 0.2633, 0.7793], ["As", "2b", 0, 0.7845, 0.5]], "relaxed_in": "r²SCAN+rVV10", "starting_structure": "a calculated one from the Open Quantum Materials Database"}, "ground_state": {"method": "r²SCAN+rVV10", "program": "dft", "energy_above_hull_meV_per_atom": 11, "magnetic_order": "none"}, "notes_on_the_results": {"notes": ["By Löwdin's projections, Sb1's valence shell holds 1.70 s and 3.81 p electrons, of which the p orbital along the axis of Vzz holds 1.54 electrons, and the two across it 1.14 each on average; Sb2's valence shell holds 1.70 s and 3.82 p electrons, of which the p orbital along the axis of Vzz holds 1.55 electrons, and the two across it 1.13 each on average. These counts move charge from anions to cations, so they compare only between sites with like neighbours, and to about 0.03 electron. They can explain a change of tens of percent in a gradient, but no smaller one. In a few test crystals an s electron was worth about −19 mm/s of shift, and a p electron +1.", "The remaining notes are on the crystal's structure and ground state.", "In r²SCAN+rVV10, a gap as narrow as this crystal's is often half the real one, or less."]}, "run_times": {"this_property": ["r²SCAN+rVV10 single point with electric field gradients (8 atoms, 180 k-points): 41 s on 4 vCPUs (AMD EPYC).", "r²SCAN+rVV10 single point (8 atoms, 180 k-points): 54 s on 4 vCPUs (AMD EPYC).", "Together these used 6.3 vCPU-minutes."]}}